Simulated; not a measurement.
{"formula": "BaSiF", "space_group": "R-3m", "property": "orbital make-up of the electronic states", "method": {"name": "r²SCAN, with Löwdin's projections of the states", "program": "our DFT code", "known_error": "In our tests on 61 crystals, our DFT code and VASP agreed within 0.05 eV on a centre and 1 point on a share nine times in ten, but another choice of orbitals often changes a share by 10 to 60% of itself, and typically moves a centre by 0.1 eV, or by 0.3 for an early metal's d and 0.7 for a metal's p."}, "notes": ["Our DFT code projects the states on free atoms' orbitals, made orthogonal by Löwdin's method, and our own script averages over energy, so counts and shares are approximate.", "A shell's centre is the mean energy of the middle 80% of its filled states, over all its element's atoms, and its marks are the means around their 10% and 90% points. Its count includes its share of the bonds, so a formally empty shell has one too.", "What a shell has below the lowest energy that is counted, as in the 2s bands of N, O and F, is left out, so its count can be short.", "Energies are from the valence-band top, and states are counted down to −12 eV, or −17 for Ba 5p. A shell may have gaps between its marks, so its centre is a mean and needn't be a level. Weight in a distant band can pull a mark far out, and the centre too.", "The shares of the highest filled and the lowest empty state are means over any states that are degenerate with them. Those within 0.3 eV can differ, since a flatter band nearby can outweigh that state.", "The rest of the states lies in shells that aren't named, such as most elements' outer s, or in no orbital, as between the atoms. Most metals' empty p shells aren't projected on, so their neighbours' counts and shares take in part of that weight.", "The empty d shell of Ba is projected on for the shares, and not for the counts.", "The d shell of Ba is wide enough to take in part of the neighbours' states, so its weight in the filled states can be too high.", "These states are calculated without spin–orbit coupling, which would split Ba 5p."], "caution": "The crystal's structure or ground state is in some doubt; see the notes after the results.", "structure": {"cell": {"a": 4.173, "c": 27.485}, "sites": [["Ba", "6c", 0, 0, 0.0986], ["Si", "6c", 0, 0, 0.3482], ["F", "6c", 0, 0, 0.197]], "relaxed_in": "r²SCAN", "starting_structure": "a calculated one from the Alexandria database"}, "values": {"filled_shells": {"Ba 5p": {"electrons_per_atom": 5.9, "centre_eV": -13.82, "lower_mark_eV": -14.1, "upper_mark_eV": -12.6}, "Si 3p": {"electrons_per_atom": 3.1, "centre_eV": -2.92, "lower_mark_eV": -7.2, "upper_mark_eV": -0.8}, "F 2p": {"electrons_per_atom": 5.7, "centre_eV": -6.49, "lower_mark_eV": -6.9, "upper_mark_eV": -6.1}}, "shares_within_0.3_eV_of_the_valence_band_top_percent": {"Si 3p": 47, "Ba 5d": 28, "F 2p": 3, "the rest": 23}, "shares_within_0.3_eV_of_the_conduction_band_bottom_percent": {"Si 3p": 35, "Ba 5d": 33, "F 2p": 1, "the rest": 31}, "shares_of_the_highest_filled_state_percent": {"Si 3p": 39, "Ba 5d": 33, "F 2p": 3, "the rest": 26}, "shares_of_the_lowest_empty_state_percent": {"Ba 5d": 37, "Si 3p": 33, "F 2p": 1, "the rest": 30}}, "ground_state": {"method": "r²SCAN", "program": "our DFT code", "energy_above_hull_meV_per_atom": 78, "magnetic_order": "none"}, "notes_on_the_results": {"notes": ["The highest energy at which Ba 5p holds most of the states is −13.51 eV, and the next band begins 2.90 eV above that.", "The remaining notes are on the crystal's structure and ground state.", "In r²SCAN, a gap as narrow as this crystal's is often half the real one, or less."]}, "run_times": {"this_property": ["Our DFT code, r²SCAN single point with density of states, 2 runs (6 atoms, 8×8×8 k-mesh, 16×16×16 k-mesh for the density of states): 15 to 17 s each on 16 vCPUs (Intel Xeon).", "Of these, the runs added for the analysis of the shells (methods run: r²SCAN) used 4.0 vCPU-minutes.", "Of these, the runs added for the analysis of the band edges (methods run: r²SCAN) used 4.5 vCPU-minutes.", "A calculation may also rest on runs that weren't added for it."]}}